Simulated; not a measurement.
{"formula": "CsGdCdSe3", "space_group": "Cmcm", "property": "refractive index and optical absorption", "method": {"name": "r²SCAN+rVV10 by independent particles, moved to HSE06's gap, without excitons, local fields, phonons or spin–orbit coupling", "program": "dft", "known_error": "We have no test on magnets, and in our tests on 54 other crystals with direct gaps over 1.2 eV, it missed the refractive index measured below the gap by 3% on average."}, "notes": ["In a magnet one shift for all transitions is crude, and those within an ion's own shell, which colour many such crystals, are missing. r²SCAN+rVV10 misplaces the f levels of Gd, so the transitions from or to them are unreliable.", "The onsets share the error of HSE06's gap. In our tests on 150 semiconductors to which it gave 1 to 4 eV, HSE06 missed the measured gap by 0.3 eV on average, and was up to about 1 eV too narrow in ionic ones.", "The remaining notes are on the crystal's structure and ground state.", "The gap in r²SCAN+rVV10 is typically 20 to 30% too narrow, by our tests.", "r²SCAN+rVV10 can choose the wrong magnetic order, or give one to a crystal that really has none."], "values": {"refractive_index_at_long_wavelengths": 2.31, "electronic_permittivity": 5.34, "refractive_index_at_589_nm": 2.45, "refractive_index_at_589_nm_by_polarisation": {"along a": 2.49, "along b": 2.35, "along c": 2.51}, "birefringence_at_long_wavelengths": 0.12, "birefringence_at_589_nm": 0.157, "abbe_number": 12, "onset_of_direct_absorption_at_1_per_μm_eV": 3.25, "onset_above_band_gap_eV": 0.14, "onset_of_direct_absorption_at_10_per_μm_eV": 3.45, "direct_absorption_at_589_nm_per_μm": 0, "efficiency_of_an_ideal_solar_cell_0.5_μm_thick_by_direct_absorption_percent": 2.6}, "structure": {"cell": {"a": 4.281, "b": 15.797, "c": 11.156}, "sites": [["Cs", "4c", 0, 0.2571, 0.25], ["Gd", "4a", 0, 0, 0], ["Cd", "4c", 0, 0.5423, 0.25], ["Se", "4c", 0, 0.9403, 0.25], ["Se", "8f", 0, 0.3782, 0.5463]], "relaxed_in": "r²SCAN+rVV10", "starting_structure": "a measured one from the Crystallography Open Database"}, "ground_state": {"method": "r²SCAN+rVV10", "program": "dft", "energy_above_hull_meV_per_atom": 0, "magnetic_order": "antiferromagnetic"}, "notes_on_the_results": {"notes": ["Every transition is moved up by 0.53 eV, which makes the least direct gap 3.11 eV, as in HSE06. That is also its band gap.", "The transition across r²SCAN+rVV10's least direct gap is forbidden or nearly so: its Kane energy 2|p|²/m is under 0.01 eV. The first transition at that point whose mean Kane energy is 1 eV or more lies 0.08 eV higher.", "The polarisations' onsets lie close together: their spread, from where one reaches 1 per μm to where all do, is 0.08 eV.", "Up to 10 eV, the mean ε₂, smoothed, has peaks of 8.0 at 5.3 eV and 7.1 at 6.0 eV.", "Sunlight (AM1.5G) offers 1.3 mA/cm² above the band gap of 3.11 eV, of which a film 500 nm thick on a mirror, with no reflection at its front, absorbs 1.0. With only the radiative loss of a perfect absorber with that gap, a film's efficiency would be 2.6%."]}, "run_times": {"this_property": ["HSE06 single point with band energies (24 atoms, 12 k-points, bands at 6 k-points, spin-polarised): 86 s on 32 vCPUs (AMD EPYC).", "r²SCAN+rVV10 single point with independent-particle optics, 2 runs (24 atoms, 72 k-points, spin-polarised): 1.9 min (1 k-point for the optics, 102 empty bands) and 61 min (179 empty bands) on 16 vCPUs (AMD EPYC).", "Together these used 18 vCPU-hours."]}}